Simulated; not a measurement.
{"formula": "Ge2SiSe4", "space_group": "P2_1/c", "property": "electric field gradients and quadrupole couplings", "method": {"name": "r²SCAN+rVV10", "program": "dft", "known_error": "In our tests on 74 crystals, 83 quadrupole couplings of various elements lay typically 10% from the measured ones, and within 25% four times in five, though small ones can be far off."}, "notes": ["The gradients are for atoms at rest. Vzz is the tensor's principal value of largest size. A coupling is the size of eQVzz/h, for the isotope's tabulated quadrupole moment Q (Stone, IAEA, INDC(NDS)-0833, 2021). A site's number counts its element's sites in the structure's order.", "The remaining notes are on the crystal's structure and ground state.", "The gap in r²SCAN+rVV10 is typically 20 to 30% too narrow, by our tests."], "caution": "Some of these results are doubtful; see the notes after them.", "structure": {"cell": {"a": 7.988, "b": 7.311, "c": 12.986, "beta": 107.87}, "sites": [["Ge", "4e", 0.0508, 0.093, 0.352], ["Ge", "4e", 0.4347, 0.6051, 0.1228], ["Si", "4e", 0.3034, 0.7507, 0.8537], ["Se", "4e", 0.1194, 0.7099, 0.9573], ["Se", "4e", 0.237, 0.5181, 0.7322], ["Se", "4e", 0.2553, 0.4756, 0.2669], ["Se", "4e", 0.4093, 0.2198, 0.5456]], "relaxed_in": "r²SCAN+rVV10", "starting_structure": "a guess, made by putting other elements into another crystal's structure, and relaxing or resizing it with learned potentials"}, "values": {"sites": {"Ge1": {"Vzz_1e21_V_per_m2": -5.24, "asymmetry": 0.16, "Vzz_axis": "at 49° to its shortest bond (to Se)", "isotope": "73Ge", "quadrupole_coupling_size_MHz": 24.8, "highest_NQR_line_MHz": 4.13}, "Ge2": {"Vzz_1e21_V_per_m2": -6.97, "asymmetry": 0.12, "Vzz_axis": "towards a neighbouring Se", "isotope": "73Ge", "quadrupole_coupling_size_MHz": 33.0, "highest_NQR_line_MHz": 5.5}, "Si": {"Vzz_1e21_V_per_m2": -0.57, "asymmetry": 0.99}, "Se1": {"Vzz_1e21_V_per_m2": -15.6, "asymmetry": 0.75}, "Se2": {"Vzz_1e21_V_per_m2": -13.1, "asymmetry": 0.78}, "Se3": {"Vzz_1e21_V_per_m2": 14.1, "asymmetry": 0.86}, "Se4": {"Vzz_1e21_V_per_m2": -18.2, "asymmetry": 0.71}}}, "ground_state": {"method": "r²SCAN+rVV10", "program": "dft", "energy_above_hull_meV_per_atom": 36, "magnetic_order": "none"}, "notes_on_the_results": {"notes": ["By Löwdin's projections, Ge1's p orbital along the axis of Vzz holds 0.74 electrons, and the two across it 0.61 each on average; Ge2's p orbital along the axis of Vzz holds 0.67 electrons, and the two across it 0.60 each on average. These counts move charge from anions to cations, so they compare only between sites with like neighbours, and to about 0.03 electron. In our tests an imbalance of under 0.2 electron followed the gradient poorly.", "Where the asymmetry is near 1, Vzz's sign and axis say little."]}, "run_times": {"this_property": ["r²SCAN+rVV10 single point with electric field gradients (28 atoms, 60 k-points): 27 s on 16 vCPUs (AMD EPYC).", "r²SCAN+rVV10 single point (28 atoms, 60 k-points): 41 s on 16 vCPUs (AMD EPYC).", "Together these used 18 vCPU-minutes."]}}